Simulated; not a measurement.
{"formula": "AsI3", "space_group": "P-31m", "property": "refractive index and optical absorption", "method": {"name": "r²SCAN with spin–orbit coupling, by independent particles, with the shift that would give HSE06's gap without the coupling, and without excitons, local fields or phonons", "program": "dft", "known_error": "In our tests it missed 15 measured gaps of compounds of Tl, Pb or Bi by 0.4 eV on average, mostly too low, and eight refractive indices were 4% too high."}, "notes": ["Each transition is smeared by 0.1 eV, which limits how well an onset is placed.", "Local fields would lower the index and the absorption most for light polarised perpendicular to its layers. In our tests on four layered semiconductors, that index less the one within the layers was 0.2 to 0.6 too high, so a large birefringence may be half the real one, and a small one many times too small or of the wrong sign.", "The onsets share the error of HSE06's gap. In our tests on 150 semiconductors to which it gave 1 to 4 eV, HSE06 missed the measured gap by 0.3 eV on average, and was up to about 1 eV too narrow in ionic ones.", "The remaining notes are on the crystal's structure and ground state.", "The gap of a halide in r²SCAN+rVV10 is typically 25 to 35% too narrow, by our tests.", "With spin–orbit coupling a gap in r²SCAN+rVV10 is usually too narrow, so it needn't be nearer the real one than the gap without."], "values": {"refractive_index_at_long_wavelengths": 3.0, "electronic_permittivity": 9.0, "refractive_index_at_589_nm": 3.77, "refractive_index_at_589_nm_by_polarisation": {"across c": 3.94, "along c": 3.39}, "birefringence_at_long_wavelengths": 0.21, "birefringence_at_589_nm": 0.555, "abbe_number": null, "onset_of_direct_absorption_at_1_per_μm_eV": 2.22, "onset_above_band_gap_eV": 0.09, "onset_of_direct_absorption_at_10_per_μm_eV": 2.4, "direct_absorption_at_589_nm_per_μm": 0, "efficiency_of_an_ideal_solar_cell_0.5_μm_thick_by_direct_absorption_percent": 17.1}, "measured": ["Measured on AsI3 (R-3): electronic permittivity 4.8 (in the basal plane).", "Measured on AsI3 (R-3): electronic permittivity 3.9 (along c).", "Measured on AsI3 (hexagonal, R-3): refractive index 2.59 (at 589 nm, in the basal plane, approximate).", "Measured on AsI3 (D0_5 type, R-3): refractive index 2.59 (single crystal, in the basal plane).", "Measured on AsI3 (D0_5 type, R-3): refractive index 2.23 (single crystal, along c).", "Measured on AsI3 (hexagonal, R-3): refractive index 2.23 (at 589 nm, along c, approximate)."], "structure": {"cell": {"a": 7.09, "c": 6.849}, "sites": [["As", "2c", "1/3", "2/3", 0], ["I", "6k", 0.3428, 0, 0.2434]], "relaxed_in": "r²SCAN+rVV10", "starting_structure": "a calculated one from the Alexandria database"}, "ground_state": {"method": "r²SCAN+rVV10", "program": "dft", "energy_above_hull_meV_per_atom": 10, "magnetic_order": "none"}, "notes_on_the_results": {"notes": ["Every transition is moved up by 0.42 eV, which without the coupling would make the least direct gap 2.58 eV, as in HSE06. The coupling narrows r²SCAN's least direct gap by 0.36 eV, to 1.80 eV, which the shift makes 2.22 eV. It narrows r²SCAN's band gap by 0.38 eV, and the same change turns the 2.52 eV in HSE06 into 2.13 eV.", "The polarisations' onsets lie close together: their spread, from where one reaches 1 per μm to where all do, is 0.02 eV.", "Up to 9 eV, the mean ε₂, smoothed by 0.1 eV, has a peak of 18 at 3.8 eV.", "The mean index rises by 1.0497 from 656 to 486 nm, for an Abbe number of 2.6, which doesn't count, since the crystal absorbs at or near those wavelengths.", "Sunlight (AM1.5G) offers 11.8 mA/cm² above the band gap of 2.13 eV, of which a film 500 nm thick on a mirror, with no reflection at its front, absorbs 10.1 by direct transitions. With only the radiative loss of a perfect absorber with that gap, a film's efficiency would be 17.1%.", "Without the coupling, by the same functional and shift, absorption would reach 1 per μm at 2.58 eV, which is 0.06 eV above its band gap of 2.52 eV; the index at 589 nm would be 3.53; a film's efficiency would be 10.6%.", "The remaining notes are on the crystal's structure and ground state.", "The crystal lies 10 meV per atom above another structure of this formula, a measured one (COD 9008097) in space group R-3, made of separate AsI₃ molecules."]}, "run_times": {"this_property": ["r²SCAN single point, 2 runs (8 atoms): 12 s (4×4×4 k-mesh) and 26 s (150 k-points) on 4 vCPUs (Intel Xeon).", "r²SCAN single point with band energies, 4 runs (8 atoms, 4×4×4 k-mesh): from 16 s (bands at 12 k-points) to 22 s (bands at 28 k-points) on 4 vCPUs (Intel Xeon), summing to 77 s.", "HSE06 single point with band energies (8 atoms, 4×4×4 k-mesh, bands at 3 k-points): 49 s on 16 vCPUs (Intel Xeon).", "r²SCAN+SOC single point with band energies (8 atoms, 4×4×4 k-mesh, with a search for the band edges over many further k-points): 17 s on 16 vCPUs (Intel Xeon).", "r²SCAN+SOC single point with independent-particle optics (8 atoms, 4×4×4 k-mesh, 16×16×16 k-mesh for the optics, 234 bands): 10 min on 16 vCPUs (Intel Xeon).", "r²SCAN single point with independent-particle optics (8 atoms, 4×4×4 k-mesh, 16×16×16 k-mesh for the optics, 117 bands): 80 s on 16 vCPUs (Intel Xeon).", "r²SCAN single point with independent-particle optics (8 atoms, 4×4×4 k-mesh, 117 bands, k·p interpolation between the k-points): 47 s on 4 vCPUs (Intel Xeon).", "Together these used 3.6 vCPU-hours."]}}